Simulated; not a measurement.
{"formula": "LaY3O6", "space_group": "C2", "property": "large polarons", "method": {"name": "r²SCAN, by Fröhlich's model and Feynman's solution of it, from the band masses, the Born charges and the vibrations at Γ", "program": "dft", "known_error": "In our tests on six simple semiconductors and halides, the electrons' coupling lay within 20% of the value that follows from measurements in five (listed by Devreese, arXiv:cond-mat/0004497) and was half of it in CuCl (whose measured phonon we took from memory), and holes, edges of d or f bands and compounds of Pb, Bi or Po weren't tested."}, "notes": ["Masses are in electron masses, at the polar phonons' energy from each band edge, and α is the Fröhlich coupling. The model leaves out short-range forces, which can trap a carrier whatever its α.", "Here k is in the reciprocal vectors of the cell that is given.", "The remaining notes are on the crystal's structure and ground state.", "The gap in r²SCAN is typically 20 to 30% too narrow, by our tests."], "caution": "Some of these results are doubtful; see the notes after them.", "values": {"electron_frohlich_coupling": 2.11, "electron_polaron_binding_meV": 152, "electron_polaron_mass_m_e": 0.99, "hole_frohlich_coupling": 6.58, "hole_polaron_binding_meV": null, "hole_polaron_mass_m_e": null, "mean_longitudinal_polar_phonon_meV": 70}, "structure": {"cell": {"a": 15.293, "b": 10.789, "c": 10.785, "beta": 134.85}, "sites": [["La", "2a", 0, 0, 0], ["La", "2a", 0, 0.4939, 0], ["La", "4c", 0.03, 0.7764, 0.2831], ["Y", "2b", 0, 0.0609, 0.5], ["Y", "2b", 0, 0.5543, 0.5], ["Y", "4c", 0.0344, 0.2758, 0.7812], ["Y", "4c", 0.2415, 0.2789, 0.7386], ["Y", "4c", 0.2485, 0.5261, 0.9667], ["Y", "4c", 0.2487, 0.0262, 0.5339], ["Y", "4c", 0.2497, 0.2742, 0.249], ["O", "4c", 0.1056, 0.4049, 0.7045], ["O", "4c", 0.114, 0.1517, 0.0087], ["O", "4c", 0.1152, 0.1755, 0.4747], ["O", "4c", 0.1156, 0.9096, 0.5266], ["O", "4c", 0.1232, 0.3699, 0.2684], ["O", "4c", 0.1227, 0.6482, 0.2189], ["O", "4c", 0.123, 0.6698, 0.7568], ["O", "4c", 0.1317, 0.8761, 0.993], ["O", "4c", 0.1519, 0.1361, 0.7811], ["O", "4c", 0.1534, 0.6302, 0.5256], ["O", "4c", 0.1565, 0.4112, 0.0219], ["O", "4c", 0.1591, 0.9171, 0.2917]], "relaxed_in": "r²SCAN", "starting_structure": "a guess, made by putting other elements into another crystal's structure, and relaxing or resizing it with learned potentials"}, "ground_state": {"method": "r²SCAN", "program": "dft", "energy_above_hull_meV_per_atom": 22, "magnetic_order": "none"}, "notes_on_the_results": {"notes": ["ε∞ is 3.83 and ε₀ is 14.1, and 1/ε∞ − 1/ε₀, as a mean over directions, is 0.190. The longitudinal polar modes that screen most lie at about 70 meV.", "Electrons, at Γ: the conductivity mass is 0.66, and α uses ⟨√m⟩² = 0.63. Summed over the polar modes, α is 2.11, and with a mean phonon of 70 meV the length √(ħ/2mω) is 9.3 Å. The polaron is bound by 152 meV, and its mass is 0.99.", "Holes, at a point near k = (0.75, 0, −0.13): the conductivity mass is 6.3, and α uses ⟨√m⟩² = 6.1. Summed over the polar modes, α is 6.58, and with a mean phonon of 70 meV the length √(ħ/2mω) is 3.0 Å. The polaron is bound by 525 meV, and its mass is 75. By direction and band, the masses run from about 2.6 to 11 or more, so one mass stands for them only roughly. The polaron's binding and mass count as no value, since so strongly coupled a carrier may well trap itself and hop, which a large polaron's model doesn't describe.", "Each band within 0.12 eV of an edge is calculated out to 0.4 Å⁻¹ from it, and interpolated smoothly between the calculated directions. The conductivity mass is from the carriers' mean squared speed in those bands, by Boltzmann's weights. Their kT is set to two fifths of the phonons' energy, so that a parabolic band's current would be carried at that energy.", "For the coupling and the range of masses, a band is taken as a parabola in each direction, which understates α and the polaron's mass where it flattens further out. Where it doesn't reach the phonons' energy, the parabola is fitted where it comes nearest to that, and is rough. In the coupling, a split-off band counts by its Boltzmann factor at 300 K, or is left out if it's over 0.04 eV away and flat in some direction. A polaron's mass is the conductivity mass times the factor that Feynman's whole solution gives for the ellipsoid that best fits its band."]}, "run_times": {"this_property": ["r²SCAN DFPT Γ-point phonons, permittivity and Born charges with their ground state (40 atoms, 24 k-points, further k-points of its own for the field's response): 4.6 min on 16 vCPUs (AMD EPYC).", "r²SCAN single point with band energies, 3 runs (40 atoms, 24 k-points): from 22 s (bands at 1 k-point) to 2.9 min (bands at 197 k-points) on 16 vCPUs (AMD EPYC), summing to 5.0 min.", "Together these used 2.6 vCPU-hours."]}}